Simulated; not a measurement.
{"formula": "Sr2TiO4", "space_group": "P2_1/c", "property": "elastic stiffness", "method": {"name": "r²SCAN, from the stresses under strains of about 1% with the atoms relaxed, at 0 K", "program": "dft", "known_error": "In our tests of r²SCAN on semiconductors and insulators without moments, the bulk modulus was typically 6% from the measured one (167 crystals), and the shear modulus 4%, mostly too high (57)."}, "notes": ["The constants are the independent ones, in Voigt's notation, with x along a and y in the plane of a and b.", "The first three moduli are a polycrystal's, as Hill's means of Reuss's and Voigt's bounds, and they give the sound speeds and the Debye temperature. The hydrostatic bulk modulus is a single crystal's, in the limit of zero pressure. The minimum conductivity is Cahill's estimate of what vibrations alone would carry in the same solid fully disordered, at high temperature, and isn't the crystal's.", "An elastically stable crystal can still have unstable vibrations.", "The remaining notes are on the crystal's structure and ground state.", "In a wide-gap oxide of Ti, V, Nb, Ta, Mo or W, the gap in r²SCAN is typically 0 to 15% below the measured edge of absorption, by our tests."], "structure": {"cell": {"a": 5.956, "b": 7.296, "c": 11.12, "beta": 116.27}, "sites": [["Sr", "4e", 0.0107, 0.0014, 0.2974], ["Sr", "4e", 0.2877, 0.6541, 0.5668], ["Ti", "4e", 0.3548, 0.2176, 0.5832], ["O", "4e", 0.1425, 0.1651, 0.1366], ["O", "4e", 0.2648, 0.5175, 0.0547], ["O", "4e", 0.2839, 0.1667, 0.9249], ["O", "4e", 0.3147, 0.7443, 0.7991]], "relaxed_in": "r²SCAN", "starting_structure": "a guess, made by putting other elements into another crystal's structure, and relaxing or resizing it with learned potentials"}, "values": {"bulk_modulus_GPa": 85.0, "shear_modulus_GPa": 39.2, "young_modulus_GPa": 102, "poisson_ratio": 0.3, "elastically_stable": true, "elastic_constants_GPa": {"C11": 138, "C12": 44.6, "C13": 58.7, "C22": 175, "C23": 53.8, "C33": 141, "C44": 37.6, "C55": 31.2, "C66": 36.6, "C15": -3.0, "C25": -0.5, "C35": 12.1, "C46": -6.4}, "density_g_per_cm3": 4.4, "hydrostatic_bulk_modulus_GPa": 84.6, "bulk_modulus_bounds_GPa": [84.6, 85.3], "shear_modulus_bounds_GPa": [37.6, 40.9], "universal_anisotropy_index": 0.44, "bulk_over_shear_modulus": 2.17, "young_moduli_along_x_y_z_GPa": [109, 150, 102], "linear_compressibilities_along_x_y_z_per_TPa": [4.4, 3.33, 4.1], "longitudinal_sound_speed_km_per_s": 5.59, "transverse_sound_speed_km_per_s": 2.99, "mean_sound_speed_km_per_s": 3.34, "debye_temperature_K": 398, "minimum_lattice_thermal_conductivity_W_per_m_K": 1.0}, "measured": ["Measured on Sr2TiO4 (I4/mmm): density 4.7 g/cm³."], "ground_state": {"method": "r²SCAN", "program": "dft", "energy_above_hull_meV_per_atom": 34, "magnetic_order": "none"}, "notes_on_the_results": {"notes": ["The remaining notes are on the crystal's structure and ground state.", "The crystal lies 34 meV per atom above another structure of this formula, a measured one (COD 1517788) in space group I4/mmm."]}, "run_times": {"this_property": ["r²SCAN relaxation in a fixed cell for the elastic constants, 9 runs (28 atoms, 40 k-points): from 16 s (4 steps) to 39 s (5 steps) on 16 vCPUs (AMD EPYC), summing to 3.8 min."]}}